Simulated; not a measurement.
{"fragment": "Hf(cyclo[C(CH2)CHCHCHCH])(CH3O)(MeCp)(CH3)", "formula": "HfC14H19O", "abbreviations": {"MeCp": "methylcyclopentadienyl, C6H7"}, "face": "HfN(100)", "about": "Part of a network of reactions for the thermal atomic layer deposition of HfN on itself. The slab was cut from the crystal at rev-vdW-DF2's lattice (a = 4.529 Å), and is 6.9 Å thick, with its lowest 50% of atoms held and Hf and N outermost. In rev-vdW-DF2 it had the lowest surface energy of 6 endings with the film's own formula, of 6 low-index faces that aren't polar, each in its smallest cell. In rev-vdW-DF2's tests of this slab with Cl, CO and an adatom, a finer k-mesh than the energies' moved an energy of adsorption by up to 0.02 eV (1.1%), a wider cell (where the site was the same) by 0.01 eV (0.6%), and more held layers by 0.07 eV (3.0%), where the percentages are of those energies' mean size. Its low work function can bring the program's warning of density in the vacuum, but 7.5 Å more vacuum moved the energies of NH₃, NH₂ and Br by at most 0.001 eV (0.1% of their binding). Vibrations are taken on a rigid slab, so by the reduced mass the stretch of a bond to one of its N, other than H's, can be a quarter or more too low.", "method": "Plane-wave PAW DFT. rev-vdW-DF2 made the structures and vibrations, from starts that learned potentials proposed, and r²SCAN+rVV10, optB88-vdW and RPBE are single points on those structures. optB88-vdW is close kin to rev-vdW-DF2, so their agreement shows little, and RPBE has no dispersion, so it binds large fragments too weakly. A star marks what is adsorbed. Each fragment is alone in its cell on a clean face, where a film that grows is crowded and rough. Energies are electronic, with no zero-point energy unless they say so. The slab is Hf60N60, with its lowest 60 atoms held, in a cell of 1.54 nm² by 25 Å, with a dipole correction. Its k-mesh is 2×2 shifted for structures and 3×3 shifted for energies, which are extrapolated from a Gaussian smearing of 0.2 eV. Each energy had a search for lower electronic states. rev-vdW-DF2's also tested for a magnet, and the other methods have spin only where it found one. Free molecules and solids were relaxed in rev-vdW-DF2 too, in cells and meshes of their own, and each method has one cutoff for them and the slab. Atoms count as bonded within 1.22 times the sum of their covalent radii plus 0.1 Å, and hollows of different stacking aren't told apart. Wavenumbers are with the slab held still, so by the reduced mass the stretch of a bond to one of its atoms is too low, by up to about half where that atom is much the lighter.", "search": "The learned potential PET-MAD relaxed 112 starts, which were made by docking it at random sites. It then tried 96 changes to the lowest. Another learned potential relaxed 144 more starts. DFT relaxed 2 of the proposed structures.", "known_errors": ["Against 9 binding energies of H, O and small molecules on Ru, Rh and Ir, derived from measurements, the mean absolute error was 0.33 eV (29% of the mean size) in rev-vdW-DF2, 0.49 (43%) in r²SCAN+rVV10, 0.33 (29%) in optB88-vdW and 0.29 (25%) in RPBE. In rev-vdW-DF2, all of them were too strong. RPBE's error is mostly that of NH₃ and two alkanes, which it binds too weakly or not at all. In rev-vdW-DF2, 7 differences between them of over 0.2 eV (0.61 on average) were 25% off, and 100% had the right sign. So rev-vdW-DF2 missed our pass mark (0.2 eV and 25%, with differences under 50% off and 85% right in sign). Trends between faces are barely tested. No measured case had a halogen, a precursor or a large ligand, or was on Mo or a compound.", "In all 26 whole reactions that were checked against tabulated enthalpies (of metal halides, carbonyls and RuO₄), all four methods put the way from the gaseous precursor to the film too far uphill, by a mean 1.6 to 1.9 eV a molecule (47% to 57% of the mean size). Their spread doesn't show this error, and how it's shared among the steps is unknown.", "A random 75 early fragments were searched again, about three times as hard and from another seed. In rev-vdW-DF2 that found a state over 0.1 eV lower (3% of a mean formation energy) in 6 of them, by at most 0.8 eV. The larger ones among them had had about 50 to 65 starts on PET-MAD, where later ones have 112."], "first_starts_that_became_something_else_on_PET-MAD": {"Hf(cyclo[C(CH2)CHCHCHCH])(CH3O)(MeCp)* + CH3*": 2, "Hf(cyclo[C(CH2)CHCHCHCH])(MeCp)(CH3)* + CH3O*": 1, "Hf(cyclo[C(CH2)CHCHCHCH])(CH3O)(CH3)* + (MeCp)*": 1}, "formation_energy_eV": {"reaction": "Hf(solid) + 14 CH4(g) + H2O(g) → Hf(cyclo[C(CH2)CHCHCHCH])(CH3O)(MeCp)(CH3)* + 19.5 H2(g)", "rev-vdW-DF2": 8.27, "r²SCAN+rVV10": 8.96, "optB88-vdW": 7.68, "RPBE": 13.63, "range": "5.95 eV, 62% of their mean size (1.28 eV without RPBE)", "signs": "agree"}, "in_rev-vdW-DF2": {"bonded": "Hf to 4 Hf and 1 N; C to 1 Hf (×8); H to 1 Hf; O to 1 Hf", "bonds_to_the_slab_Å": {"Hf1–N(s)": [2.23], "Hf1–Hf(s)": [3.13, 3.18, 3.21, 3.29], "C2–Hf(s)": [2.4], "C5–Hf(s)": [2.47], "C6–Hf(s)": [2.49], "C8–Hf(s)": [2.59], "C10–Hf(s)": [2.59], "C12–Hf(s)": [2.5], "C14–Hf(s)": [2.54], "H16–Hf(s)": [2.23], "C23–Hf(s)": [2.87], "O35–Hf(s)": [2.12]}, "own_bonds_Å": {"Hf1–C2": 2.64, "Hf1–H3": 2.22, "C2–C5": 1.49, "C5–C6": 1.44, "C6–C8": 1.42, "C8–C10": 1.41, "C5–C12": 1.44, "C10–C12": 1.42, "Hf1–C14": 2.39, "Hf1–C22": 2.63, "C18–C22": 1.49, "Hf1–C23": 2.54, "C22–C23": 1.43, "Hf1–C25": 2.53, "C23–C25": 1.43, "Hf1–C27": 2.55, "C25–C27": 1.42, "Hf1–C29": 2.59, "C22–C29": 1.42, "C27–C29": 1.42, "Hf1–O35": 2.16, "C31–O35": 1.41}, "bader_charge_e": -1.46, "bader_charges_e": {"Hf1": 1.83, "C2": -0.45, "C5": -0.13, "C6": -0.19, "C8": -0.14, "C10": -0.13, "C12": -0.19, "C14": -0.57, "C18": 0.04, "C22": -0.08, "C23": -0.27, "C25": -0.16, "C27": -0.15, "C29": -0.17, "C31": 0.51, "O35": -1.22}, "work_function_eV": {"clean": 2.87, "with_it": 2.82}, "d_band_centre_of_the_bonded_atoms_when_clean_eV": 1.44, "largest_move_of_a_slab_atom_Å": 0.53, "wavenumbers_cm-1": "60 73 80 88 92 100 133 136 142 149 163 166 175 194 199 234 239 243 250 265 270 279 311 322 327 333 367 386 430 445 503 547 582 590 601 604 619 635 665 749 758 760 769 787 819 836 836 856 863 905 921 959 1001 1017 1023 1028 1032 1040 1055 1060 1064 1123 1142 1146 1206 1217 1226 1232 1239 1314 1339 1349 1354 1370 1379 1386 1398 1405 1406 1414 1420 1429 1439 1446 1448 1473 2711 2745 2855 2908 2925 2929 2950 2961 2962 2986 2995 3017 3082 3099 3116 3117 3123 3141 3158", "poses_and_their_eV_above_it_on_the_structures_mesh": [["Hf to 4 Hf and 1 N; C to 1 Hf (×8); H to 1 Hf; O to 1 Hf", 0.0], ["Hf to 4 Hf and 1 N; C to 1 Hf (×4); H to 1 Hf; O to 1 Hf", 0.32]], "structure_Å": "Hf1 0.00 0.00 2.23; C2 2.46 -0.94 2.39; H3 1.94 -0.42 3.23; H4 2.39 -2.01 2.66; C5 3.89 -0.54 2.48; C6 4.47 0.77 2.55; H7 3.92 1.70 2.58; C8 5.88 0.63 2.71; H9 6.60 1.45 2.78; C10 6.19 -0.74 2.71; H11 7.19 -1.18 2.78; C12 4.98 -1.47 2.57; H13 4.87 -2.55 2.61; C14 1.18 2.05 2.55; H15 1.78 1.71 3.42; H16 1.94 2.70 2.04; H17 0.45 2.79 2.95; C18 -3.42 -0.53 3.53; H19 -4.10 -1.33 3.88; H20 -3.70 -0.27 2.50; H21 -3.61 0.34 4.17; C22 -2.01 -0.99 3.61; C23 -1.43 -2.02 2.81; H24 -2.00 -2.70 2.16; C25 -0.11 -2.28 3.31; H26 0.56 -3.05 2.93; C27 0.13 -1.38 4.37; H28 1.03 -1.33 4.98; C29 -1.03 -0.57 4.54; H30 -1.17 0.19 5.31; C31 -2.10 2.40 2.94; H32 -3.19 2.51 2.88; H33 -1.62 3.35 2.65; H34 -1.81 2.19 3.99; O35 -1.68 1.35 2.09; Hf(s) 1.25 2.07 0.01; Hf(s) 2.04 -1.06 0.03; Hf(s) -1.90 1.28 -0.02; Hf(s) -1.10 -1.85 -0.03; N(s) 0.08 0.14 0.01; Hf(s) 5.16 -0.26 0.39"}, "notes_on_the_results": {"doubts": ["It has a ring that lies on the slab, and holds its Hf by only one carbon, so it's well on the way to splitting."]}, "run_times": ["a search for a fragment's poses with the learned potential PET-MAD (155 atoms): 2,272 s on 16 vCPUs (Intel Xeon).", "relaxations with a learned potential, and not DFT (155 atoms): 23 s on one shared H100.", "rev-vdW-DF2 relaxation of a slab, 3 runs (120 to 155 atoms): 125 to 2,541 s each on 16 vCPUs (AMD EPYC, Intel Xeon).", "a run of the DFT code that needed more memory, 2 runs (120 to 155 atoms): 323 to 1,107 s each on 16 vCPUs (AMD EPYC, Intel Xeon).", "rev-vdW-DF2 single point on a slab, with a search for lower electronic states, 2 runs (120 to 155 atoms): 770 to 928 s each on 32 vCPUs (AMD EPYC).", "r²SCAN+rVV10 single point on a slab, with a search for lower electronic states, 2 runs (120 to 155 atoms): 899 to 1,778 s each on 16 vCPUs (Intel Xeon).", "optB88-vdW single point on a slab, with a search for lower electronic states, 2 runs (120 to 155 atoms): 219 to 240 s each on 16 vCPUs (AMD EPYC, Intel Xeon).", "RPBE single point on a slab, with a search for lower electronic states, 2 runs (120 to 155 atoms): 162 to 269 s each on 16 vCPUs (AMD EPYC, Intel Xeon).", "rev-vdW-DF2 single point on a slab, with a search for lower electronic states (120 atoms): 70 s on 16 vCPUs (AMD EPYC).", "rev-vdW-DF2 force constants of an adsorbate by finite differences in the DFT code, 6 runs (155 atoms): 1,453 to 5,907 s each on 16 vCPUs (AMD EPYC, Intel Xeon)."]}